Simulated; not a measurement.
{"material": "amorphous SiO₂/largely crystalline HfO₂ with an oxide layer of 75% La and 25% P", "family": "dipole layers between amorphous silica and largely crystalline hafnia", "design": {"dopant": "La", "codopant": "P", "share": 25}, "added_cations_1e14_per_cm2": {"La": 5.44, "P": 1.81}, "method": "Learned potentials made this structure. NEP89 quenched the two films, and PET-MAD relaxed them, and then, with every mass set to 25 u, melted the middle of the stack at 5000 K, held it at 3200 K for 4.5 ps, cooled it to 1400 K in 9 ps and then to 100 K, and relaxed it. r²SCAN at 500 eV (PAW, Γ point, dipole correction) then relaxed it for up to 12 steps, towards 0.12 eV/Å. Atoms tagged 0 stayed where the potentials put them, and those tagged 2 moved as one body. The undoped stacks' and crystalline oxides' values were calculated beforehand in the DFT code, with the same PAW files. A threshold shift is the vacuum step of a blank, which is the same stack with a layer of HfO₂, less this stack's. In trials with P alone, no chain of bonds joined the silica to the hafnia in 3 of 16 cells. The shift of such a cell is that of two separate faces with the oxide between them, and not of a bonded gate stack.", "check_against_measurements": "This method missed its check: for six elements, differences between mean shifts were 0.32 V off, where 0.25 was allowed and predicting no change gives 0.44. That supports a large change's direction, and not its size. The other quantities are unchecked. No measured shift was compared for P.", "limits": "There is no silicon channel, gate metal or fixed charge, and the layer was put at the interface by hand. The potentials have no explicit long-range electrostatics. PET-MAD's energies favour large dipoles more than r²SCAN's do, so it probably exaggerates differences between layers. The slab's free faces can set its gap. The melt's height is fixed by an assumed volume for each oxide, which the added thickness mostly repeats.", "note": "This is one small glass. Its step scatters from glass to glass by 0.6 to 1.2 V, depending on the layer, so only the mean of many is a prediction. A state's shares are as the DFT code divides it among the atoms, and another division would give other shares.", "zero_of_the_shifts": "The blank only adds HfO₂ to HfO₂, which should shift nothing, yet its vacuum step lies 0.26 ± 0.05 V from that of the stack with no layer, for an unknown cause. So the zero of these shifts is unsure by about that much, and those from the blank were mostly more negative than the measured ones.", "threshold_shift_of_all_cells_V": {"mean": -0.515, "standard_error": 0.074, "cells": 128, "mean_from_the_stack_with_no_layer": -0.25}, "r2SCAN": {"vacuum_step_hafnia_less_silica_eV": -2.039, "slab_gap_eV": 3.835, "highest_filled_state_shares": {"O": 0.94, "Si": 0.02, "Hf": 0.0, "La": 0.04, "P": 0.0}, "lowest_empty_state_shares": {"O": 0.4, "Si": 0.0, "Hf": 0.59, "La": 0.0, "P": 0.0}, "threshold_shift_V": -0.347, "largest_force_left_eV_per_angstrom": 0.101, "dopants": {"La": {"effective_coordination_number": 4.32, "oxygen_bond_angstrom": 2.363, "share_of_its_oxygens_on_Si": 0.62, "share_of_its_oxygens_on_Hf": 0.25}, "P": {"effective_coordination_number": 3.96, "oxygen_bond_angstrom": 1.538, "share_of_its_oxygens_on_Si": 0.0, "share_of_its_oxygens_on_Hf": 0.38}}, "Si_O_Si_bridges": 40, "oxygens_on_one_Si": 16, "O_O_bonds": 0}, "structure_from_the_learned_potentials": {"cell_angstrom": [10.5, 10.5, 30.0], "elements": "O Si Si Si O O O Si O O O Si Si O Si O Si Si Si O Si O O Si O O O Si Si O O O O O Si O O Si O O Si O O O O Si O O Si O O O O Si O Si O O O Si Si O O Si O O O O O O O O Hf O O Hf O O O O Hf O O Hf Hf O Hf O O O Hf O Hf O O O O O Hf O Hf O O O Hf O O Hf O O Hf Hf O O Hf O O O O Hf Hf O O O O Hf O Hf O O Hf O O O Hf O O O Hf O Hf O O Hf La O P La O La O O O O La La O O O O O O O O P La", "tags": "1110001111100100011011100101100111000101100000110010101100000111001000012121221112122112221111122121211122121111212222112211112222121122222211211111111111111111111111", "positions_angstrom": [[3.743, 2.785, 12.516], [3.803, 4.135, 11.607], [6.396, 7.358, 9.324], [1.159, 3.825, 6.135], [6.919, 7.622, 6.151], [6.469, 1.469, 6.372], [10.121, 1.918, 9.956], [9.342, 3.008, 10.836], [1.938, 1.85, 11.096], [8.472, 10.072, 10.804], [2.389, 8.061, 13.126], [8.874, 3.632, 6.46], [10.361, 4.846, 8.636], [5.316, 4.69, 12.021], [3.841, 4.795, 5.939], [1.033, 4.197, 7.722], [7.846, 0.888, 7.049], [7.479, 0.735, 10.198], [4.689, 9.841, 10.101], [4.77, 3.497, 5.54], [5.923, 6.217, 11.998], [9.422, 3.482, 12.347], [10.002, 7.887, 11.426], [8.081, 8.376, 7.034], [1.217, 0.791, 8.372], [6.782, 6.253, 13.35], [1.856, 8.238, 7.552], [3.034, 6.699, 17.58], [0.978, 1.048, 10.042], [8.982, 2.022, 6.754], [10.392, 9.069, 9.004], [2.581, 5.132, 11.85], [5.453, 8.464, 9.932], [4.644, 7.181, 12.059], [2.26, 1.358, 7.269], [3.602, 4.779, 7.538], [3.718, 9.927, 8.762], [9.991, 0.107, 17.07], [2.317, 4.683, 5.346], [7.806, 2.274, 10.779], [2.31, 1.983, 12.744], [7.567, 8.204, 8.594], [1.594, 2.268, 6.12], [10.159, 4.002, 5.509], [4.715, 6.122, 5.617], [6.066, 3.047, 6.423], [1.417, 3.003, 13.67], [5.856, 0.476, 10.349], [0.318, 7.854, 8.028], [0.245, 6.421, 8.802], [0.63, 10.26, 10.961], [8.157, 9.908, 6.493], [2.375, 0.609, 13.593], [4.162, 3.597, 8.48], [9.962, 4.396, 10.132], [3.888, 8.488, 12.643], [7.372, 3.883, 5.898], [3.384, 2.216, 8.081], [7.768, 0.681, 8.635], [3.17, 9.232, 7.386], [5.41, 7.195, 6.627], [3.995, 3.875, 10.019], [6.755, 6.395, 10.584], [9.914, 9.239, 10.584], [5.585, 6.609, 8.142], [2.811, 0.039, 6.492], [3.854, 9.651, 11.48], [9.612, 7.793, 6.907], [8.996, 4.578, 7.783], [4.389, 8.449, 6.695], [5.712, 3.369, 7.995], [6.09, 8.71, 17.015], [4.254, 0.072, 24.225], [4.415, 5.444, 20.903], [5.727, 0.073, 22.84], [3.164, 0.144, 20.513], [2.962, 8.829, 24.597], [8.247, 7.071, 22.646], [7.057, 3.614, 19.095], [7.119, 8.792, 20.915], [0.53, 1.834, 19.293], [8.25, 3.572, 22.647], [1.883, 8.748, 20.976], [4.255, 3.572, 24.228], [6.839, 5.325, 23.132], [4.438, 6.592, 18.538], [0.419, 5.15, 18.915], [5.722, 7.073, 22.838], [0.156, 1.822, 24.648], [0.155, 8.823, 24.65], [5.792, 1.968, 19.339], [0.322, 1.528, 17.121], [8.511, 3.537, 20.538], [7.072, 6.948, 19.096], [1.873, 5.482, 20.684], [3.001, 0.073, 22.639], [5.402, 8.821, 24.653], [4.567, 3.667, 19.07], [9.506, 3.572, 24.228], [5.562, 1.889, 17.111], [1.588, 5.327, 23.126], [9.772, 3.459, 18.92], [7.143, 5.296, 21.044], [2.227, 7.638, 18.696], [1.592, 1.824, 23.125], [0.471, 7.076, 22.835], [9.635, 5.263, 20.651], [6.842, 1.822, 23.133], [7.103, 1.82, 20.977], [1.862, 1.847, 21.007], [6.027, 8.706, 18.992], [8.593, 7.047, 20.527], [5.726, 3.573, 22.841], [4.363, 8.902, 20.149], [1.591, 8.825, 23.123], [0.476, 0.074, 22.834], [0.153, 5.324, 24.65], [5.4, 5.324, 24.654], [9.632, 8.891, 20.68], [3.157, 3.611, 20.52], [9.504, 7.073, 24.228], [8.253, 0.066, 22.647], [4.066, 0.136, 16.166], [9.604, 1.705, 20.731], [4.062, 0.808, 18.584], [8.348, 0.034, 20.52], [2.999, 3.575, 22.644], [9.509, 0.07, 24.227], [8.213, 5.325, 24.601], [8.216, 1.825, 24.602], [0.56, 8.85, 19.172], [2.959, 5.329, 24.597], [8.003, 6.338, 15.951], [4.39, 1.804, 20.817], [6.84, 8.823, 23.131], [2.995, 7.082, 22.642], [0.474, 3.575, 22.835], [2.963, 1.826, 24.596], [4.252, 7.074, 24.226], [5.403, 1.822, 24.654], [3.202, 7.11, 20.531], [1.664, 0.099, 19.198], [8.213, 8.822, 24.604], [5.831, 5.248, 19.495], [7.362, 3.561, 13.318], [8.783, 0.068, 16.065], [9.212, 5.452, 15.682], [0.68, 6.216, 12.412], [4.722, 8.898, 14.017], [2.336, 9.426, 15.072], [6.81, 0.095, 19.074], [6.714, 1.689, 13.998], [1.74, 3.438, 19.083], [10.07, 5.2, 16.971], [1.1, 3.409, 15.813], [5.792, 7.172, 15.392], [2.113, 5.396, 17.5], [3.056, 2.363, 16.739], [3.454, 7.34, 16.18], [8.805, 4.031, 15.218], [9.58, 10.5, 18.715], [10.232, 5.988, 14.63], [0.535, 9.339, 17.022], [10.074, 7.066, 19.007], [4.09, 1.343, 17.098], [6.57, 0.251, 15.516]]}, "structure_after_r2SCAN": {"cell_angstrom": [10.5, 10.5, 30.0], "elements": "O Si Si Si O O O Si O O O Si Si O Si O Si Si Si O Si O O Si O O O Si Si O O O O O Si O O Si O O Si O O O O Si O O Si O O O O Si O Si O O O Si Si O O Si O O O O O O O O Hf O O Hf O O O O Hf O O Hf Hf O Hf O O O Hf O Hf O O O O O Hf O Hf O O O Hf O O Hf O O Hf Hf O O Hf O O O O Hf Hf O O O O Hf O Hf O O Hf O O O Hf O O O Hf O Hf O O Hf La O P La O La O O O O La La O O O O O O O O P La", "tags": "1110001111100100011011100101100111000101100000110010101100000111001000012121221112122112221111122121211122121111212222112211112222121122222211211111111111111111111111", "positions_angstrom": [[3.645, 2.851, 12.513], [3.724, 4.178, 11.569], [6.384, 7.38, 9.312], [1.159, 3.825, 6.135], [6.919, 7.622, 6.151], [6.469, 1.469, 6.372], [10.078, 1.951, 9.934], [9.28, 3.032, 10.801], [1.91, 1.911, 10.994], [8.433, 10.094, 10.81], [2.29, 8.103, 12.976], [8.874, 3.632, 6.46], [10.361, 4.846, 8.636], [5.224, 4.736, 12.01], [3.841, 4.795, 5.939], [1.033, 4.197, 7.722], [7.846, 0.888, 7.049], [7.445, 0.746, 10.187], [4.684, 9.876, 10.083], [4.77, 3.497, 5.54], [5.831, 6.262, 11.932], [9.296, 3.605, 12.283], [9.924, 7.892, 11.398], [8.081, 8.376, 7.034], [1.217, 0.791, 8.372], [6.662, 6.335, 13.289], [1.856, 8.238, 7.552], [2.747, 6.742, 17.26], [0.932, 1.065, 10.006], [8.982, 2.022, 6.754], [10.392, 9.069, 9.004], [2.501, 5.179, 11.722], [5.491, 8.519, 9.933], [4.528, 7.187, 11.909], [2.26, 1.358, 7.269], [3.602, 4.779, 7.538], [3.718, 9.927, 8.762], [9.643, 0.148, 16.746], [2.317, 4.683, 5.346], [7.764, 2.305, 10.727], [2.174, 2.104, 12.642], [7.567, 8.204, 8.594], [1.594, 2.268, 6.12], [10.159, 4.002, 5.509], [4.715, 6.122, 5.617], [6.066, 3.047, 6.423], [1.243, 3.223, 13.406], [5.826, 0.526, 10.329], [0.318, 7.854, 8.028], [0.245, 6.421, 8.802], [0.566, 10.303, 10.952], [8.157, 9.908, 6.493], [2.101, 0.769, 13.527], [4.162, 3.597, 8.48], [9.979, 4.415, 10.134], [3.794, 8.491, 12.527], [7.372, 3.883, 5.898], [3.384, 2.216, 8.081], [7.768, 0.681, 8.635], [3.17, 9.232, 7.386], [5.41, 7.195, 6.627], [4.003, 3.863, 10.013], [6.721, 6.393, 10.558], [9.873, 9.252, 10.573], [5.585, 6.609, 8.142], [2.811, 0.039, 6.492], [3.805, 9.702, 11.427], [9.612, 7.793, 6.907], [8.996, 4.578, 7.783], [4.389, 8.449, 6.695], [5.712, 3.369, 7.995], [5.833, 8.751, 16.734], [3.971, 0.133, 23.876], [4.134, 5.517, 20.549], [5.443, 0.134, 22.491], [2.878, 0.203, 20.159], [2.678, 8.89, 24.248], [7.963, 7.132, 22.297], [6.776, 3.676, 18.732], [6.832, 8.848, 20.592], [0.231, 1.874, 18.963], [7.966, 3.633, 22.298], [1.586, 8.798, 20.641], [3.971, 3.633, 23.879], [6.555, 5.386, 22.782], [4.186, 6.649, 18.155], [0.157, 5.198, 18.635], [5.438, 7.134, 22.489], [-0.128, 1.883, 24.299], [-0.129, 8.884, 24.301], [5.516, 2.028, 18.972], [0.01, 1.549, 16.808], [8.215, 3.59, 20.188], [6.789, 7.009, 18.778], [1.587, 5.529, 20.371], [2.717, 0.134, 22.29], [5.119, 8.882, 24.304], [4.288, 3.73, 18.726], [9.223, 3.633, 23.879], [5.296, 1.892, 16.747], [1.304, 5.388, 22.777], [9.497, 3.509, 18.61], [6.853, 5.342, 20.702], [1.945, 7.692, 18.366], [1.308, 1.885, 22.776], [0.187, 7.137, 22.486], [9.343, 5.313, 20.339], [6.558, 1.883, 22.784], [6.81, 1.898, 20.631], [1.578, 1.893, 20.667], [5.741, 8.766, 18.684], [8.314, 7.104, 20.188], [5.443, 3.634, 22.492], [4.063, 8.95, 19.821], [1.307, 8.886, 22.774], [0.192, 0.135, 22.485], [-0.131, 5.385, 24.302], [5.116, 5.385, 24.305], [9.336, 8.955, 20.347], [2.884, 3.655, 20.164], [9.221, 7.134, 23.878], [7.969, 0.127, 22.298], [3.758, 0.128, 15.876], [9.313, 1.752, 20.409], [3.765, 0.879, 18.255], [8.055, 0.097, 20.178], [2.715, 3.636, 22.295], [9.226, 0.131, 23.878], [7.929, 5.386, 24.252], [7.932, 1.886, 24.253], [0.256, 8.898, 18.831], [2.675, 5.39, 24.248], [7.768, 6.343, 15.829], [4.112, 1.864, 20.47], [6.556, 8.884, 22.782], [2.711, 7.143, 22.292], [0.19, 3.636, 22.486], [2.679, 1.887, 24.247], [3.968, 7.136, 23.877], [5.119, 1.883, 24.304], [2.909, 7.173, 20.198], [1.372, 0.14, 18.864], [7.929, 8.883, 24.255], [5.551, 5.31, 19.148], [7.161, 3.512, 13.17], [8.435, 0.11, 15.752], [8.957, 5.469, 15.481], [0.425, 5.977, 12.188], [4.67, 8.888, 13.868], [1.977, 9.425, 14.823], [6.509, 0.154, 18.767], [6.55, 1.554, 13.53], [1.462, 3.459, 18.748], [9.872, 5.252, 16.727], [0.836, 3.443, 15.565], [5.546, 7.08, 15.251], [1.872, 5.414, 17.228], [2.811, 2.402, 16.391], [3.117, 7.379, 15.854], [8.542, 4.037, 15.08], [9.268, 10.554, 18.395], [9.932, 5.988, 14.393], [0.182, 9.367, 16.71], [9.797, 7.11, 18.707], [3.824, 1.362, 16.753], [6.217, 0.137, 15.057]]}, "run_times": ["melt and quench of 2 cells with the learned potential PET-MAD, 64 runs (166 atoms): 2,518 to 6,995 s each on 4 vCPUs (AMD EPYC, Intel Xeon).", "r²SCAN relaxation, 128 runs (166 atoms): 120 to 967 s each on 16 vCPUs (AMD EPYC, Intel Xeon).", "HSE06 single point, 4 runs (166 atoms): 465 to 1,938 s each on 16 vCPUs (AMD EPYC, Intel Xeon)."]}